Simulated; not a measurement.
{"formula": "SrRu2O6", "space_group": "P6_3/mcm", "property": "Bader charges", "method": {"name": "r²SCAN, with Bader's analysis of the density", "program": "our DFT code", "known_error": "In our tests on over 100 crystals, our DFT code's and VASP's mean charges of an element differed by 0.01 e in the median, and by about 0.3 e at most, in perchlorates, where our DFT code's match a calculation with all the electrons."}, "notes": ["A Bader charge is not an oxidation state: in a salt it's usually smaller, and in an alloy it also counts how the atoms share the space.", "Our own script averages the atoms' charges, and gives any maximum of the density on a bond between two like atoms of a non-metal or metalloid to those atoms.", "The remaining notes are on the crystal's structure and ground state.", "r²SCAN can choose the wrong magnetic order, or give one to a crystal that really has none."], "caution": "The crystal's structure or ground state is in some doubt; see the notes after the results.", "structure": {"cell": {"a": 5.203, "c": 10.598}, "sites": [["Sr", "2a", 0, 0, 0.25], ["Ru", "4d", "1/3", "2/3", 0], ["O", "12k", 0.3779, 0, 0.0994]], "relaxed_in": "r²SCAN", "starting_structure": "a calculated one from the Open Quantum Materials Database"}, "values": {"mean_charges_e": {"Sr": 1.71, "Ru": 2.13, "O": -0.99}, "mean_basin_volumes_Å3": {"Sr": 18.1, "Ru": 10.0, "O": 14.4}}, "ground_state": {"method": "r²SCAN", "program": "our DFT code", "energy_above_hull_meV_per_atom": 0, "magnetic_order": "antiferromagnetic"}, "notes_on_the_results": {"notes": ["The remaining notes are on the crystal's structure and ground state.", "Without a U, the gap in r²SCAN of a compound with moments on an open d shell can be several times too narrow.", "The ground state leaves out spin–orbit coupling, which is strong on Ru, and can change or remove the moments, and with them the order and any gap."]}, "run_times": {"this_property": ["Our DFT code, r²SCAN single point with Bader charges (18 atoms, 196 k-points, spin-polarised): 70 s on 4 vCPUs (AMD EPYC)."]}}